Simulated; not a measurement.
{"material": "amorphous SiO₂/largely crystalline HfO₂ with an oxide layer of 50% Al and 50% Sc", "family": "dipole layers between amorphous silica and largely crystalline hafnia", "design": {"dopant": "Sc", "codopant": "Al", "share": 50}, "added_cations_1e14_per_cm2": {"Al": 3.63, "Sc": 3.63}, "method": "Learned potentials made this structure. NEP89 quenched the two films, and PET-MAD relaxed them, and then, with every mass set to 25 u, melted the middle of the stack at 5000 K, held it at 3200 K for 4.5 ps, cooled it to 1400 K in 9 ps and then to 100 K, and relaxed it. r²SCAN at 500 eV (PAW, Γ point, dipole correction) then relaxed it for up to 12 steps, towards 0.12 eV/Å. Atoms tagged 0 stayed where the potentials put them, and those tagged 2 moved as one body. The undoped stacks' and crystalline oxides' values were calculated beforehand in the DFT code, with the same PAW files. A threshold shift is the vacuum step of a blank, which is the same stack with a layer of HfO₂, less this stack's.", "check_against_measurements": "This method missed its check: for six elements, differences between mean shifts were 0.32 V off, where 0.25 was allowed and predicting no change gives 0.44. That supports a large change's direction, and not its size. The other quantities are unchecked. Measured with Al alone, in other stacks: +40 mV for each 10¹⁴/cm² (Suarez-Segovia et al., IEEE Electron Device Letters), and +0.12 V for 0.56 nm of its oxide (Zheng et al., IEEE Transactions on Electron Devices, 2022). Measured with Sc alone, in other stacks: −0.05 V for a whole film of its oxide, with fixed charge taken out (Adachi et al., ECS Transactions 11(4), 157, 2007).", "limits": "There is no silicon channel, gate metal or fixed charge, and the layer was put at the interface by hand. The potentials have no explicit long-range electrostatics. PET-MAD's energies favour large dipoles more than r²SCAN's do, so it probably exaggerates differences between layers. The slab's free faces can set its gap. The melt's height is fixed by an assumed volume for each oxide, which the added thickness mostly repeats.", "note": "This is one small glass. Its step scatters from glass to glass by 0.6 to 1.2 V, depending on the layer, so only the mean of many is a prediction. A state's shares are as the DFT code divides it among the atoms, and another division would give other shares.", "zero_of_the_shifts": "The blank only adds HfO₂ to HfO₂, which should shift nothing, yet its vacuum step lies 0.26 ± 0.05 V from that of the stack with no layer, for an unknown cause. So the zero of these shifts is unsure by about that much, and those from the blank were mostly more negative than the measured ones. This layer's mean shift is negative from the blank and positive from the stack with no layer, so the calculation doesn't show which way it moves a threshold.", "threshold_shift_of_all_cells_V": {"mean": -0.108, "standard_error": 0.071, "cells": 127, "mean_from_the_stack_with_no_layer": 0.156}, "r2SCAN": {"vacuum_step_hafnia_less_silica_eV": -1.302, "slab_gap_eV": 4.171, "highest_filled_state_shares": {"Si": 0.0, "O": 0.94, "Hf": 0.03, "Sc": 0.01, "Al": 0.01}, "lowest_empty_state_shares": {"Si": 0.01, "O": 0.25, "Hf": 0.13, "Sc": 0.6, "Al": 0.01}, "threshold_shift_V": -0.314, "largest_force_left_eV_per_angstrom": 3.903, "dopants": {"Al": {"effective_coordination_number": 4.46, "oxygen_bond_angstrom": 1.83, "share_of_its_oxygens_on_Si": 0.28, "share_of_its_oxygens_on_Hf": 0.78}, "Sc": {"effective_coordination_number": 5.3, "oxygen_bond_angstrom": 2.102, "share_of_its_oxygens_on_Si": 0.16, "share_of_its_oxygens_on_Hf": 0.84}}, "Si_O_Si_bridges": 43, "oxygens_on_one_Si": 11, "O_O_bonds": 0}, "structure_from_the_learned_potentials": {"cell_angstrom": [10.5, 10.5, 28.0], "elements": "Si O Si O O O O O O Si O O O O Si Si O Si O Si O O O O Si O Si Si O O Si O O Si Si Si O O O Si O Si O O O Si Si Si Si O O O O O O O O O O O Si Si O O Si O O Si O O O O Hf O O O O O O O O O O O Hf Hf Hf O Hf O O O O O Hf Hf O O Hf O Hf O O O Hf O O O O Hf Hf O O Hf O O O O Hf Hf O O Hf Hf O O Hf O O Hf O O O Hf Hf O O O Hf O Hf O Hf O Sc Sc O O Al O O O O Al Sc O Sc O O O Al O Al O", "tags": "11101010110010101110000110000110000010011010110111100110111000100001110011112122211211121222111221212222121122212221211121121112211112211221222211111111111111111111", "positions_angstrom": [[6.831, 8.935, 10.725], [9.861, 1.244, 9.905], [2.774, 8.627, 11.722], [9.895, 1.526, 5.986], [4.677, 4.29, 13.153], [2.95, 8.216, 5.264], [0.754, 0.081, 14.857], [3.954, 6.67, 8.689], [6.392, 9.89, 11.951], [1.673, 0.589, 13.596], [7.539, 0.433, 5.218], [5.524, 9.154, 5.189], [1.451, 7.597, 11.66], [8.316, 4.594, 7.63], [6.289, 10.346, 15.316], [4.426, 3.384, 8.512], [0.641, 4.834, 13.686], [7.278, 4.354, 8.842], [1.709, 2.169, 10.285], [0.412, 2.685, 6.529], [1.203, 8.597, 7.176], [1.874, 0.763, 8.154], [1.94, 2.366, 6.113], [7.375, 5.643, 9.822], [8.178, 6.138, 11.144], [10.326, 4.081, 5.964], [7.068, 9.426, 5.659], [8.041, 10.284, 8.259], [0.317, 2.795, 8.158], [5.661, 8.386, 9.76], [1.093, 2.662, 11.691], [9.375, 7.399, 7.21], [2.1, 6.208, 6.758], [9.219, 7.242, 5.592], [4.06, 9.236, 5.919], [2.875, 1.327, 6.964], [0.692, 1.379, 12.579], [3.12, 4.274, 8.184], [8.546, 5.795, 5.267], [8.875, 2.292, 10.742], [6.423, 0.638, 16.824], [1.636, 7.568, 5.986], [7.672, 7.687, 11.35], [5.764, 4.244, 8.159], [7.881, 3.131, 9.772], [6.525, 0.933, 12.481], [8.265, 1.59, 6.095], [4.251, 8.248, 8.99], [0.611, 6.951, 10.393], [4.472, 3.223, 10.102], [7.704, 9.948, 9.782], [0.289, 7.352, 5.059], [3.415, 0.221, 5.92], [9.817, 6.172, 10.968], [3.172, 8.85, 10.122], [9.588, 9.929, 7.923], [7.925, 1.603, 11.877], [5.199, 1.742, 12.176], [4.815, 9.639, 15.301], [7.849, 1.303, 7.674], [10.303, 8.498, 7.973], [2.657, 5.803, 8.233], [1.514, 6.024, 9.405], [7.112, 9.356, 7.291], [8.732, 4.411, 6.086], [4.313, 8.902, 7.47], [8.168, 8.371, 5.058], [0.79, 1.593, 9.1], [2.362, 9.947, 12.657], [0.032, 8.182, 9.524], [4.19, 2.051, 7.61], [7.878, 3.098, 5.593], [8.007, 9.461, 17.54], [7.402, 4.671, 15.234], [2.913, 3.388, 18.37], [8.895, 7.731, 16.908], [0.813, 4.09, 22.941], [5.837, 3.38, 18.012], [4.314, 4.091, 22.941], [0.814, 9.34, 22.942], [9.566, 1.681, 20.932], [4.37, 0.751, 19.0], [6.12, 5.903, 17.313], [7.814, 9.338, 22.941], [2.691, 4.2, 14.256], [4.282, 4.675, 17.596], [6.02, 7.247, 18.877], [4.315, 9.339, 22.941], [2.511, 7.246, 18.749], [6.065, 9.656, 21.122], [6.062, 1.683, 20.932], [9.565, 9.656, 21.121], [4.195, 8.347, 19.058], [0.44, 2.482, 17.921], [9.141, 4.44, 13.875], [2.563, 8.189, 22.512], [4.311, 6.899, 22.879], [0.785, 8.024, 15.159], [9.565, 2.939, 22.514], [5.798, 6.727, 14.549], [4.315, 5.524, 21.411], [7.816, 4.09, 22.942], [7.817, 6.897, 22.882], [4.316, 1.649, 22.888], [0.953, 9.268, 16.606], [2.564, 4.408, 21.123], [7.943, 8.172, 19.148], [0.658, 8.174, 18.377], [9.565, 4.403, 21.119], [6.065, 2.939, 22.515], [9.565, 8.188, 22.513], [7.934, 0.373, 19.205], [0.814, 6.897, 22.886], [4.316, 0.277, 21.416], [2.558, 6.935, 20.928], [4.364, 5.817, 19.299], [0.815, 1.648, 22.887], [2.265, 0.47, 17.093], [9.534, 6.856, 18.732], [0.623, 1.946, 15.866], [2.566, 1.686, 20.933], [9.616, 2.806, 14.986], [7.704, 4.439, 17.528], [2.564, 2.941, 22.516], [0.696, 0.542, 19.399], [2.587, 5.822, 17.36], [2.347, 1.539, 18.779], [6.066, 4.406, 21.123], [6.065, 6.932, 20.93], [6.336, 1.612, 18.69], [9.595, 5.184, 17.401], [2.589, 6.235, 14.362], [1.602, 3.733, 15.918], [7.816, 0.274, 21.414], [0.814, 5.526, 21.412], [4.377, 4.392, 15.593], [6.085, 8.743, 17.539], [7.814, 1.647, 22.884], [0.816, 0.276, 21.415], [7.793, 5.598, 19.238], [7.817, 5.523, 21.412], [9.568, 6.932, 20.93], [6.064, 8.189, 22.512], [2.566, 9.66, 21.124], [4.07, 7.733, 14.484], [1.072, 4.453, 17.761], [8.236, 2.641, 18.329], [7.496, 9.236, 15.398], [9.63, 1.384, 18.757], [0.829, 5.78, 19.321], [10.03, 3.276, 11.521], [2.814, 8.42, 16.905], [3.952, 7.982, 12.579], [4.311, 3.174, 11.801], [7.756, 7.163, 15.289], [2.444, 3.441, 12.25], [4.254, 9.674, 17.439], [9.38, 6.401, 14.391], [2.366, 1.85, 14.416], [7.918, 5.118, 12.384], [0.763, 6.542, 14.296], [9.749, 0.173, 17.198], [5.7, 4.942, 14.501], [6.644, 0.856, 14.115]]}, "structure_after_r2SCAN": {"cell_angstrom": [10.5, 10.5, 28.0], "elements": "Si O Si O O O O O O Si O O O O Si Si O Si O Si O O O O Si O Si Si O O Si O O Si Si Si O O O Si O Si O O O Si Si Si Si O O O O O O O O O O O Si Si O O Si O O Si O O O O Hf O O O O O O O O O O O Hf Hf Hf O Hf O O O O O Hf Hf O O Hf O Hf O O O Hf O O O O Hf Hf O O Hf O O O O Hf Hf O O Hf Hf O O Hf O O Hf O O O Hf Hf O O O Hf O Hf O Hf O Sc Sc O O Al O O O O Al Sc O Sc O O O Al O Al O", "tags": "11101010110010101110000110000110000010011010110111100110111000100001110011112122211211121222111221212222121122212221211121121112211112211221222211111111111111111111", "positions_angstrom": [[6.847, 8.868, 10.681], [9.886, 1.191, 9.859], [2.687, 8.585, 11.581], [9.895, 1.526, 5.986], [5.178, 4.133, 12.836], [2.95, 8.216, 5.264], [1.165, -0.118, 14.574], [3.954, 6.67, 8.689], [6.491, 9.714, 11.989], [2.016, 0.621, 13.364], [7.539, 0.433, 5.218], [5.524, 9.154, 5.189], [1.42, 7.372, 11.694], [8.316, 4.594, 7.63], [6.739, 10.019, 15.002], [4.426, 3.384, 8.512], [0.941, 4.34, 12.819], [7.262, 4.306, 8.807], [1.597, 2.304, 10.409], [0.412, 2.685, 6.529], [1.203, 8.597, 7.176], [1.874, 0.763, 8.154], [1.94, 2.366, 6.113], [7.315, 5.608, 9.764], [8.135, 6.082, 11.058], [10.326, 4.081, 5.964], [7.068, 9.426, 5.659], [8.041, 10.284, 8.259], [0.317, 2.795, 8.158], [5.636, 8.37, 9.753], [1.183, 3.067, 11.872], [9.375, 7.399, 7.21], [2.1, 6.208, 6.758], [9.219, 7.242, 5.592], [4.06, 9.236, 5.919], [2.875, 1.327, 6.964], [0.841, 1.849, 12.971], [3.12, 4.274, 8.184], [8.546, 5.795, 5.267], [8.893, 2.232, 10.633], [6.956, 0.197, 16.536], [1.636, 7.568, 5.986], [7.714, 7.629, 11.262], [5.764, 4.244, 8.159], [7.871, 3.096, 9.724], [6.663, 0.77, 12.41], [8.265, 1.59, 6.095], [4.24, 8.233, 8.958], [0.56, 6.86, 10.341], [4.653, 3.011, 10.008], [7.692, 9.921, 9.767], [0.289, 7.352, 5.059], [3.415, 0.221, 5.92], [9.769, 6.054, 10.86], [3.055, 8.715, 9.992], [9.588, 9.929, 7.923], [7.977, 1.471, 11.731], [5.294, 1.465, 12.101], [5.263, 9.364, 14.969], [7.849, 1.303, 7.674], [10.303, 8.498, 7.973], [2.657, 5.803, 8.233], [1.49, 5.959, 9.378], [7.112, 9.356, 7.291], [8.732, 4.411, 6.086], [4.313, 8.902, 7.47], [8.168, 8.371, 5.058], [0.836, 1.64, 9.152], [2.124, 10.11, 11.986], [0.044, 8.147, 9.526], [4.19, 2.051, 7.61], [7.878, 3.098, 5.593], [8.486, 9.069, 17.098], [7.8, 4.614, 14.889], [3.384, 2.862, 17.779], [9.428, 7.387, 16.411], [1.318, 3.627, 22.499], [6.362, 2.916, 17.531], [4.819, 3.628, 22.499], [1.318, 8.877, 22.5], [10.07, 1.218, 20.49], [4.893, 0.318, 18.628], [6.597, 5.468, 16.955], [8.319, 8.876, 22.499], [3.213, 3.808, 14.051], [4.823, 4.209, 17.238], [6.513, 6.818, 18.437], [4.82, 8.876, 22.499], [2.984, 6.753, 18.323], [6.57, 9.193, 20.68], [6.567, 1.22, 20.49], [10.07, 9.193, 20.679], [4.621, 7.875, 18.576], [0.908, 2.054, 17.462], [9.382, 4.178, 13.397], [3.068, 7.726, 22.07], [4.816, 6.436, 22.437], [1.369, 7.732, 14.409], [10.07, 2.476, 22.072], [6.09, 6.556, 14.352], [4.82, 5.061, 20.969], [8.321, 3.627, 22.5], [8.322, 6.434, 22.44], [4.82, 1.186, 22.446], [1.484, 8.78, 16.021], [3.069, 3.945, 20.681], [8.444, 7.738, 18.688], [1.21, 7.702, 17.794], [10.07, 3.94, 20.677], [6.57, 2.476, 22.073], [10.07, 7.725, 22.071], [8.428, -0.081, 18.812], [1.319, 6.434, 22.444], [4.821, -0.186, 20.974], [3.063, 6.472, 20.486], [4.826, 5.348, 18.896], [1.32, 1.186, 22.445], [2.907, -0.257, 16.856], [10.017, 6.448, 18.261], [0.645, 1.724, 15.474], [3.071, 1.224, 20.491], [9.572, 2.73, 14.899], [8.229, 4.005, 17.075], [3.069, 2.478, 22.074], [1.173, 0.114, 18.96], [3.099, 5.327, 16.936], [2.867, 1.025, 18.345], [6.57, 3.944, 20.681], [6.57, 6.469, 20.488], [6.848, 1.191, 18.316], [10.077, 4.808, 17.003], [2.901, 5.761, 13.905], [1.632, 3.513, 15.387], [8.32, -0.189, 20.972], [1.319, 5.063, 20.97], [4.873, 4.057, 15.238], [6.589, 8.267, 17.075], [8.319, 1.184, 22.442], [1.321, -0.187, 20.973], [8.31, 5.166, 18.803], [8.322, 5.06, 20.97], [10.072, 6.469, 20.488], [6.569, 7.726, 22.07], [3.07, 9.197, 20.682], [4.232, 7.43, 14.39], [1.568, 4.036, 17.334], [8.751, 2.235, 17.999], [7.954, 8.925, 14.941], [10.106, 0.945, 18.366], [1.334, 5.356, 18.89], [9.898, 3.277, 11.48], [3.36, 7.862, 16.184], [3.833, 8.116, 12.559], [4.623, 2.975, 11.661], [8.16, 6.831, 14.857], [2.94, 3.3, 12.098], [4.683, 9.25, 17.013], [9.898, 6.041, 13.93], [3.033, 1.555, 14.261], [7.841, 5.1, 12.316], [1.213, 6.236, 13.448], [10.156, -0.145, 16.77], [6.143, 4.804, 14.124], [6.964, 0.762, 14.003]]}, "run_times": ["melt and quench of 2 cells with the learned potential PET-MAD, 64 runs (164 atoms): 2,060 to 5,225 s each on 4 vCPUs (AMD EPYC, Intel Xeon).", "r²SCAN relaxation, 128 runs (164 atoms): 98 to 963 s each on 16 vCPUs (AMD EPYC, Intel Xeon).", "HSE06 single point, 4 runs (164 atoms): 377 to 1,376 s each on 16 vCPUs (AMD EPYC, Intel Xeon)."]}